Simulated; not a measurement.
{"formula": "Ca6Au2S", "space_group": "P2_1/c", "property": "electric field gradients and quadrupole couplings", "method": {"name": "r²SCAN", "program": "dft", "known_error": "These runs use's own PAW data, which differ from the ground state's."}, "notes": ["The gradients are for atoms at rest. Vzz is the tensor's principal value of largest size. A coupling is the size of eQVzz/h, for the isotope's tabulated quadrupole moment Q (Stone, IAEA, INDC(NDS)-0833, 2021). A site's number counts its element's sites in the structure's order.", "Spin–orbit coupling is left out, which can move the gradients at and beside Au. In our tests it moved some heavy elements' by next to nothing, and Bi's in Bi₂Se₃ by over half."], "caution": "Some of these results are doubtful; see the notes after them.", "structure": {"cell": {"a": 6.945, "b": 7.709, "c": 12.142, "beta": 122.19}, "sites": [["Ca", "4e", 0.0994, 0.0452, 0.2492], ["Ca", "4e", 0.24, 0.6825, 0.0734], ["Ca", "4e", 0.3904, 0.1814, 0.0639], ["Au", "4e", 0.3109, 0.1101, 0.7657], ["S", "2a", 0, 0, 0]], "relaxed_in": "r²SCAN", "starting_structure": "a calculated one from the Alexandria database"}, "values": {"sites": {"Ca1": {"Vzz_1e21_V_per_m2": 2.19, "asymmetry": 0.45, "isotope": "43Ca", "quadrupole_coupling_size_MHz": 2.16, "highest_NQR_line_MHz": 0.454}, "Ca2": {"Vzz_1e21_V_per_m2": 2.17, "asymmetry": 0.67, "isotope": "43Ca", "quadrupole_coupling_size_MHz": 2.14, "highest_NQR_line_MHz": 0.437}, "Ca3": {"Vzz_1e21_V_per_m2": 1.15, "asymmetry": 0.51, "isotope": "43Ca", "quadrupole_coupling_size_MHz": 1.13, "highest_NQR_line_MHz": 0.236}, "Au": {"Vzz_1e21_V_per_m2": 11.2, "asymmetry": 0.91, "Vzz_axis": "at 20° to its shortest bond (to Ca)", "isotope": "197Au", "quadrupole_coupling_size_MHz": 148, "highest_NQR_line_MHz": 83.6}, "S": {"Vzz_1e21_V_per_m2": 1.2, "asymmetry": 0.67, "isotope": "33S", "quadrupole_coupling_size_MHz": 2.01, "highest_NQR_line_MHz": 1.08}}}, "ground_state": {"method": "r²SCAN", "program": "dft", "energy_above_hull_meV_per_atom": 82, "magnetic_order": "none"}, "notes_on_the_results": {"notes": ["At Au, a coarser mesh of k-points changes the gradient by 7%.", "By Löwdin's projections in the DFT code, Au's d orbitals hold 9.69 electrons, and dxy + dx²−y² − (dxz + dyz)/2 − dz² is 0.00, with z along the axis of Vzz. These counts move charge from anions to cations, so they compare only between sites with like neighbours, and to about 0.03 electron. A positive imbalance makes Vzz more positive, but uneven p orbitals, which aren't counted, often outweigh it.", "The gradient at Au is less sure than the known error says. Those of linear gold(I) were 11 to 38% too small, and those of square-planar gold(III) up to 1.9 mm/s off, most of all where the measured one is near zero.", "At Ca1, Ca2, Ca3 and S, a coarser mesh of k-points may change the gradient by up to a quarter, or by 0.04 × 10²¹ V/m² where it is small.", "Where the asymmetry is near 1, Vzz's sign and axis say little."]}, "run_times": {"this_property": ["r²SCAN single point with electric field gradients (18 atoms, 350 k-points): 46 s on 16 vCPUs (Intel Xeon).", "r²SCAN single point with electric field gradients on a coarser k-mesh as a check (18 atoms, 168 k-points): 3.4 min on 4 vCPUs (Intel Xeon).", "r²SCAN single point (18 atoms, 168 k-points): 62 s on 16 vCPUs (Intel Xeon).", "Together these used 42 vCPU-minutes."]}}